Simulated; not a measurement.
{"material": "amorphous SiO₂/largely crystalline HfO₂ with an oxide layer of 75% Zr and 25% Ce", "family": "dipole layers between amorphous silica and largely crystalline hafnia", "design": {"dopant": "Ce", "codopant": "Zr", "share": 75}, "added_cations_1e14_per_cm2": {"Ce": 1.81, "Zr": 5.44}, "method": "Learned potentials made this structure. NEP89 quenched the two films, and PET-MAD relaxed them, and then, with every mass set to 25 u, melted the middle of the stack at 5000 K, held it at 3200 K for 4.5 ps, cooled it to 1400 K in 9 ps and then to 100 K, and relaxed it. r²SCAN at 500 eV (PAW, Γ point, dipole correction) then relaxed it for up to 12 steps, towards 0.12 eV/Å. Atoms tagged 0 stayed where the potentials put them, and those tagged 2 moved as one body. The undoped stacks' and crystalline oxides' values were calculated beforehand in the DFT code, with the same PAW files. A threshold shift is the vacuum step of a blank, which is the same stack with a layer of HfO₂, less this stack's.", "check_against_measurements": "This method missed its check: for six elements, differences between mean shifts were 0.32 V off, where 0.25 was allowed and predicting no change gives 0.44. That supports a large change's direction, and not its size. The other quantities are unchecked. No measured shift was compared for Ce. No measured shift was compared for Zr.", "limits": "There is no silicon channel, gate metal or fixed charge, and the layer was put at the interface by hand. The potentials have no explicit long-range electrostatics. PET-MAD's energies favour large dipoles more than r²SCAN's do, so it probably exaggerates differences between layers. The slab's free faces can set its gap. The melt's height is fixed by an assumed volume for each oxide, which the added thickness mostly repeats.", "note": "This is one small glass. Its step scatters from glass to glass by 0.6 to 1.2 V, depending on the layer, so only the mean of many is a prediction. A state's shares are as the DFT code divides it among the atoms, and another division would give other shares.", "zero_of_the_shifts": "The blank only adds HfO₂ to HfO₂, which should shift nothing, yet its vacuum step lies 0.26 ± 0.05 V from that of the stack with no layer, for an unknown cause. So the zero of these shifts is unsure by about that much, and those from the blank were mostly more negative than the measured ones.", "threshold_shift_of_all_cells_V": {"mean": -0.289, "standard_error": 0.06, "cells": 124, "mean_from_the_stack_with_no_layer": -0.02}, "r2SCAN": {"vacuum_step_hafnia_less_silica_eV": -1.479, "slab_gap_eV": 1.487, "highest_filled_state_shares": {"O": 0.95, "Si": 0.02, "Hf": 0.02, "Zr": 0.01, "Ce": 0.0}, "lowest_empty_state_shares": {"O": 0.04, "Si": 0.0, "Hf": 0.0, "Zr": 0.0, "Ce": 0.96}, "threshold_shift_V": -0.417, "largest_force_left_eV_per_angstrom": 0.099, "dopants": {"Ce": {"effective_coordination_number": 5.38, "oxygen_bond_angstrom": 2.263, "share_of_its_oxygens_on_Si": 0.54, "share_of_its_oxygens_on_Hf": 0.38}, "Zr": {"effective_coordination_number": 5.57, "oxygen_bond_angstrom": 2.104, "share_of_its_oxygens_on_Si": 0.4, "share_of_its_oxygens_on_Hf": 0.57}}, "Si_O_Si_bridges": 41, "oxygens_on_one_Si": 14, "O_O_bonds": 0}, "structure_from_the_learned_potentials": {"cell_angstrom": [10.5, 10.5, 29.0], "elements": "O O O O Si Si O Si Si Si Si O O Si O O O O Si O O O Si O O O Si Si O Si Si Si Si O O O O Si O O O Si O Si O O O O Si O O O O O O Si Si O Si O O O O O Si O O O O Si O O Hf O O O O O O O O O O O O O O Hf O Hf O Hf O O Hf O O O O O Hf Hf O Hf O O O O O Hf O Hf Hf Hf O Hf O Hf O Hf O O O O O O Hf Hf Hf O Hf O O O Hf Hf Hf O O O O Hf Hf O Zr O Zr O Zr O Ce O O O Zr O O O Ce Zr O O O O O O Zr O", "tags": "111001101011111101001001001001000101011101111011100000110100111010100101112111121122211222112212121121212222222112221212121211122212112121121112111111111111111111111111", "positions_angstrom": [[1.868, 4.611, 11.1], [9.455, 8.023, 12.097], [9.658, 5.498, 12.534], [1.158, 9.436, 7.136], [10.282, 9.322, 7.942], [6.163, 6.187, 12.556], [5.603, 0.21, 12.575], [3.871, 9.848, 6.45], [9.773, 4.2, 13.497], [7.702, 5.45, 6.402], [3.447, 0.4, 9.224], [3.771, 6.755, 10.475], [0.499, 6.579, 10.367], [8.425, 8.334, 13.298], [3.605, 9.077, 12.999], [9.477, 2.949, 12.514], [6.388, 6.367, 6.203], [1.938, 0.95, 9.496], [8.786, 3.986, 8.795], [4.925, 8.612, 6.28], [10.308, 4.436, 9.137], [4.45, 1.598, 8.772], [5.206, 7.167, 6.964], [9.992, 1.672, 10.235], [5.641, 7.363, 8.528], [8.546, 9.056, 5.362], [3.803, 8.999, 14.644], [4.771, 2.083, 7.259], [7.656, 3.997, 5.668], [1.142, 5.124, 9.76], [1.164, 9.407, 5.524], [3.706, 4.853, 7.859], [9.131, 0.048, 5.766], [4.88, 4.922, 9.0], [3.899, 6.18, 6.923], [8.143, 3.51, 10.195], [9.299, 10.493, 7.395], [8.846, 2.39, 11.133], [7.981, 9.883, 13.253], [2.902, 7.786, 15.163], [9.624, 7.906, 7.482], [0.562, 0.472, 10.21], [1.244, 7.015, 12.908], [7.116, 0.706, 12.871], [3.974, 10.183, 10.574], [0.422, 7.996, 5.116], [3.054, 1.006, 12.704], [6.31, 6.232, 10.924], [5.161, 6.363, 9.757], [3.931, 3.467, 7.027], [6.352, 2.299, 7.126], [4.395, 0.877, 6.216], [0.125, 0.099, 5.059], [2.744, 9.601, 5.266], [8.911, 7.969, 14.828], [1.521, 0.43, 13.121], [9.46, 7.758, 5.846], [0.818, 0.055, 11.743], [7.792, 2.586, 6.473], [8.871, 6.288, 5.626], [4.694, 6.571, 13.022], [7.711, 1.322, 11.518], [6.555, 4.762, 13.226], [8.246, 1.367, 5.483], [4.113, 10.363, 12.155], [8.867, 2.793, 7.684], [0.632, 4.144, 14.398], [2.251, 5.004, 8.558], [7.91, 5.144, 8.008], [10.472, 6.766, 11.903], [3.472, 9.816, 8.038], [0.011, 9.621, 9.502], [2.021, 2.467, 18.633], [3.608, 10.497, 15.301], [1.48, 9.44, 23.938], [8.426, 0.721, 18.468], [0.438, 9.5, 20.01], [8.652, 4.228, 18.054], [6.052, 4.19, 18.357], [6.722, 5.941, 23.941], [3.188, 9.433, 20.266], [3.203, 4.231, 18.361], [1.794, 7.689, 22.122], [9.537, 9.444, 23.889], [9.534, 5.949, 23.896], [6.967, 2.49, 16.512], [1.025, 9.854, 14.217], [5.575, 0.692, 23.51], [4.324, 4.199, 21.928], [8.166, 5.945, 22.419], [0.514, 2.457, 20.098], [4.514, 7.695, 19.749], [4.324, 0.692, 21.923], [7.05, 4.194, 22.125], [7.149, 5.907, 18.439], [7.049, 0.693, 22.125], [3.186, 5.978, 20.252], [4.28, 5.952, 23.886], [8.408, 5.887, 20.188], [5.379, 8.744, 14.994], [5.578, 4.193, 23.513], [4.564, 0.668, 19.8], [7.048, 7.693, 22.128], [4.603, 4.228, 19.81], [1.797, 0.692, 22.121], [9.576, 0.693, 21.935], [9.536, 2.443, 23.89], [6.723, 9.443, 23.941], [1.795, 4.196, 22.116], [2.912, 9.441, 22.405], [4.281, 9.444, 23.878], [9.871, 0.752, 19.836], [1.864, 9.416, 18.583], [0.332, 0.691, 23.516], [9.576, 4.196, 21.936], [5.574, 7.692, 23.514], [9.802, 1.992, 16.148], [0.332, 4.192, 23.517], [8.472, 7.653, 18.227], [0.33, 7.69, 23.52], [0.73, 0.833, 18.181], [1.478, 5.938, 23.939], [8.453, 9.365, 20.275], [1.479, 2.445, 23.932], [4.706, 2.844, 15.134], [3.226, 2.443, 20.278], [7.167, 2.443, 18.552], [2.915, 5.943, 22.408], [8.164, 9.443, 22.417], [4.282, 2.444, 23.877], [9.804, 4.178, 19.822], [6.723, 2.443, 23.937], [5.698, 9.397, 19.888], [1.115, 9.418, 16.649], [8.166, 2.443, 22.416], [1.858, 5.956, 18.525], [2.914, 2.444, 22.403], [5.703, 2.384, 20.007], [8.444, 2.557, 20.249], [9.577, 7.69, 21.935], [0.463, 5.874, 20.023], [2.799, 2.996, 14.493], [9.789, 7.66, 19.805], [4.324, 7.692, 21.925], [10.311, 3.901, 16.337], [6.993, 1.728, 14.101], [6.641, 3.917, 15.037], [3.197, 0.695, 18.318], [7.266, 9.452, 18.549], [0.682, 4.067, 18.238], [0.816, 7.673, 15.384], [7.308, 9.653, 16.469], [0.968, 5.846, 16.496], [5.716, 6.058, 19.914], [2.939, 6.047, 12.198], [1.884, 2.635, 16.372], [1.192, 1.744, 14.005], [7.113, 7.357, 13.257], [5.727, 0.775, 15.859], [6.897, 7.784, 15.81], [3.156, 4.501, 13.455], [5.896, 0.714, 18.113], [6.039, 7.667, 17.845], [8.745, 4.233, 14.798], [6.847, 5.721, 16.174], [0.703, 7.669, 18.368], [0.828, 0.813, 15.949], [3.161, 7.694, 18.275]]}, "structure_after_r2SCAN": {"cell_angstrom": [10.5, 10.5, 29.0], "elements": "O O O O Si Si O Si Si Si Si O O Si O O O O Si O O O Si O O O Si Si O Si Si Si Si O O O O Si O O O Si O Si O O O O Si O O O O O O Si Si O Si O O O O O Si O O O O Si O O Hf O O O O O O O O O O O O O O Hf O Hf O Hf O O Hf O O O O O Hf Hf O Hf O O O O O Hf O Hf Hf Hf O Hf O Hf O Hf O O O O O O Hf Hf Hf O Hf O O O Hf Hf Hf O O O O Hf Hf O Zr O Zr O Zr O Ce O O O Zr O O O Ce Zr O O O O O O Zr O", "tags": "111001101011111101001001001001000101011101111011100000110100111010100101112111121122211222112212121121212222222112221212121211122212112121121112111111111111111111111111", "positions_angstrom": [[1.86, 4.539, 11.082], [9.576, 7.942, 12.068], [9.75, 5.41, 12.496], [1.158, 9.436, 7.136], [10.282, 9.322, 7.942], [6.279, 6.028, 12.514], [5.69, 0.206, 12.632], [3.871, 9.848, 6.45], [9.919, 4.08, 13.411], [7.702, 5.45, 6.402], [3.5, 0.378, 9.234], [3.841, 6.666, 10.532], [0.557, 6.551, 10.333], [8.53, 8.199, 13.257], [3.78, 8.942, 12.918], [9.582, 2.848, 12.423], [6.388, 6.367, 6.203], [2.0, 0.904, 9.542], [8.786, 3.986, 8.795], [4.925, 8.612, 6.28], [10.304, 4.423, 9.14], [4.45, 1.598, 8.772], [5.206, 7.167, 6.964], [10.057, 1.643, 10.141], [5.641, 7.363, 8.528], [8.546, 9.056, 5.362], [3.944, 8.824, 14.564], [4.771, 2.083, 7.259], [7.656, 3.997, 5.668], [1.15, 5.091, 9.749], [1.164, 9.407, 5.524], [3.706, 4.853, 7.859], [9.131, 0.048, 5.766], [4.905, 4.905, 8.973], [3.899, 6.18, 6.923], [8.154, 3.457, 10.185], [9.299, 10.493, 7.395], [8.906, 2.317, 11.057], [8.039, 9.737, 13.209], [3.032, 7.598, 15.04], [9.624, 7.906, 7.482], [0.6, 0.428, 10.184], [1.36, 6.872, 12.885], [7.258, 0.604, 12.804], [4.107, 10.176, 10.56], [0.422, 7.996, 5.116], [3.119, 0.877, 12.719], [6.389, 6.159, 10.883], [5.212, 6.326, 9.748], [3.931, 3.467, 7.027], [6.352, 2.299, 7.126], [4.395, 0.877, 6.216], [0.125, 0.099, 5.059], [2.744, 9.601, 5.266], [9.046, 7.81, 14.766], [1.555, 0.28, 13.08], [9.46, 7.758, 5.846], [0.823, -0.006, 11.715], [7.792, 2.586, 6.473], [8.871, 6.288, 5.626], [4.814, 6.357, 13.043], [7.824, 1.179, 11.425], [6.722, 4.593, 13.125], [8.246, 1.367, 5.483], [4.234, 10.283, 12.144], [8.867, 2.793, 7.684], [0.792, 4.022, 14.281], [2.251, 5.004, 8.558], [7.91, 5.144, 8.008], [10.581, 6.677, 11.882], [3.472, 9.816, 8.038], [0.031, 9.579, 9.5], [2.222, 2.248, 18.523], [3.756, 10.322, 15.22], [1.7, 9.217, 23.818], [8.623, 0.49, 18.352], [0.648, 9.267, 19.899], [8.862, 4.043, 17.93], [6.265, 3.965, 18.271], [6.942, 5.719, 23.821], [3.402, 9.206, 20.147], [3.412, 4.004, 18.242], [2.014, 7.467, 22.002], [9.757, 9.222, 23.769], [9.754, 5.726, 23.776], [7.109, 2.288, 16.426], [1.126, 9.664, 14.15], [5.795, 0.469, 23.39], [4.544, 3.976, 21.808], [8.386, 5.723, 22.299], [0.726, 2.234, 19.991], [4.737, 7.471, 19.632], [4.544, 0.47, 21.804], [7.27, 3.971, 22.006], [7.355, 5.68, 18.338], [7.269, 0.471, 22.005], [3.404, 5.749, 20.13], [4.5, 5.729, 23.767], [8.624, 5.673, 20.065], [5.502, 8.542, 14.943], [5.798, 3.971, 23.393], [4.763, 0.447, 19.686], [7.268, 7.471, 22.008], [4.808, 4.005, 19.698], [2.017, 0.469, 22.001], [9.796, 0.471, 21.815], [9.756, 2.221, 23.77], [6.943, 9.221, 23.821], [2.015, 3.973, 21.996], [3.132, 9.219, 22.285], [4.501, 9.222, 23.758], [10.075, 0.527, 19.72], [2.079, 9.186, 18.491], [0.552, 0.469, 23.396], [9.796, 3.973, 21.816], [5.794, 7.47, 23.394], [9.972, 1.832, 16.119], [0.552, 3.97, 23.397], [8.667, 7.432, 18.085], [0.55, 7.468, 23.4], [0.916, 0.608, 18.083], [1.698, 5.716, 23.82], [8.664, 9.136, 20.145], [1.699, 2.223, 23.813], [4.905, 2.566, 15.002], [3.44, 2.224, 20.153], [7.365, 2.211, 18.456], [3.135, 5.721, 22.288], [8.384, 9.221, 22.298], [4.502, 2.222, 23.758], [10.017, 3.962, 19.705], [6.943, 2.22, 23.817], [5.908, 9.18, 19.788], [1.364, 9.222, 16.55], [8.386, 2.22, 22.296], [2.074, 5.731, 18.425], [3.134, 2.222, 22.283], [5.918, 2.153, 19.91], [8.661, 2.34, 20.12], [9.797, 7.468, 21.815], [0.677, 5.666, 19.906], [3.012, 2.687, 14.337], [9.99, 7.44, 19.673], [4.544, 7.469, 21.806], [10.504, 3.724, 16.239], [7.253, 1.638, 14.025], [6.832, 3.703, 14.92], [3.386, 0.467, 18.212], [7.454, 9.238, 18.442], [0.892, 3.848, 18.135], [0.958, 7.478, 15.367], [7.449, 9.438, 16.363], [1.205, 5.624, 16.402], [5.932, 5.836, 19.81], [3.045, 5.851, 12.208], [2.086, 2.397, 16.258], [1.239, 1.581, 13.974], [7.23, 7.201, 13.221], [5.914, 0.574, 15.758], [7.026, 7.555, 15.726], [3.356, 4.168, 13.268], [6.087, 0.493, 18.01], [6.217, 7.45, 17.757], [8.916, 4.072, 14.731], [7.007, 5.505, 16.076], [0.889, 7.446, 18.212], [0.978, 0.625, 15.894], [3.359, 7.466, 18.167]]}, "run_times": ["melt and quench of 2 cells with the learned potential PET-MAD, 64 runs (168 atoms): 2,177 to 7,781 s each on 4 vCPUs (AMD EPYC, Intel Xeon).", "r²SCAN relaxation, 128 runs (168 atoms): 385 to 3,536 s each on 16 vCPUs (AMD EPYC, Intel Xeon).", "HSE06 single point, 4 runs (168 atoms): 550 to 2,776 s each on 16 vCPUs (AMD EPYC, Intel Xeon)."]}